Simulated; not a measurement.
{"step": "AlH(dmap)* → Al(dmap)* + H*", "abbreviations": {"dmap": "1-dimethylamino-2-propoxide, C5H12NO"}, "face": "θ-CuAl₂(001)", "about": "Part of a network of reactions for the thermal atomic layer deposition of CuAl2 on itself. The slab was cut from the crystal at rev-vdW-DF2's lattice (a = 6.044, c = 4.870 Å), and is 7.1 Å thick, with its lowest 55% of atoms held and Al outermost. In rev-vdW-DF2 it had the lowest surface energy of 29 endings of 9 low-index faces that aren't polar, each in its smallest cell, at chemical potentials midway between those of the film's equilibria with its two neighbouring solids. In rev-vdW-DF2's tests of this slab with Cl, CO and an adatom, a finer k-mesh than the energies' moved an energy of adsorption by up to 0.07 eV (5.8%), a wider cell (where the site was the same) by 0.02 eV (1.8%), and more held layers by 0.10 eV (8.0%), where the percentages are of those energies' mean size. The film is taken to be this form of the crystal, though it may grow in another, or be amorphous.", "method": "Plane-wave PAW DFT in our DFT code. rev-vdW-DF2 made the structures and vibrations, from starts that learned potentials proposed, and r²SCAN+rVV10, optB88-vdW and RPBE are single points on those structures. optB88-vdW is close kin to rev-vdW-DF2, so their agreement shows little, and RPBE has no dispersion, so it binds large fragments too weakly. A star marks what is adsorbed. Each fragment is alone in its cell on a clean face, where a film that grows is crowded and rough. Energies are electronic, with no zero-point energy unless they say so. The slab is Al64Cu24, with its lowest 48 atoms held, in a cell of 1.46 nm² by 25 Å, with a dipole correction. Its k-mesh is 3×3 for structures and 3×3 for energies, which are extrapolated from a Gaussian smearing of 0.2 eV. Each energy had a search for lower electronic states. rev-vdW-DF2's also tested for a magnet, and the other methods have spin only where it found one. Wavenumbers are with the slab held still, so by the reduced mass the stretch of a bond to one of its atoms is too low, by up to about half where that atom is much the lighter. Reactants and products are each at their lowest found, and apart, from runs that aren't among those timed here. Atoms count as bonded within 1.22 times the sum of their covalent radii plus 0.1 Å, and hollows of different stacking aren't told apart.", "search": "The learned potential PET-MAD began 18 scans and 40 guesses with the bonds half made, and refined the lowest, which it also tried at 24 other places. Another learned potential climbed from 32 copies of the lowest tops. DFT tried 4 of the lowest paths, and a lower one may exist. Moves between sites and conformers are taken to be faster than the step. One calculator jumped between all these structures, which is the likely cause of any warning on its trajectory's energy.", "known_errors": ["Against 15 barriers of small molecules on Ru, Rh, Ir and NiAl, derived from measurements (three are those of functionals that match molecular beams, one of them RPBE), the mean absolute error was 0.41 eV (46% of the mean size) in rev-vdW-DF2, 0.50 (55%) in r²SCAN+rVV10, 0.35 (39%) in optB88-vdW and 0.16 (18%) in RPBE. On average rev-vdW-DF2 put the 7 from the gas 0.56 eV (77%) too low, the 5 splittings on the surface 0.29 eV (31%) too low and the 3 recombinations 0.28 eV (22%) too high. In rev-vdW-DF2, 29 differences between them of over 0.2 eV (0.87 on average) were 58% off, and 86% had the right sign. So rev-vdW-DF2 missed our pass mark (0.2 eV and 25%, with differences under 50% off and 85% right in sign). RPBE met it. Trends between faces are barely tested. No measured case had a halogen, a precursor or a large ligand, or was on Mo or a silicide.", "In all 26 whole reactions that were checked against tabulated enthalpies (of metal halides, carbonyls and RuO₄), all four methods put the way from the gaseous precursor to the film too far uphill, by a mean 1.6 to 1.9 eV a molecule (47% to 57% of the mean size). Their spread doesn't show this error, and how it's shared among the steps is unknown.", "A random 162 steps were searched again on PET-MAD alone, about three times as hard and from another seed. In rev-vdW-DF2 its top was over 0.1 eV lower (about 14% of a typical barrier) in 24, and that much higher in 11. Only 10 of the lower ones were converged saddles that lead to the products, and those were at most 0.5 eV lower.", "As a test of the program alone, VASP made r²SCAN+rVV10 single points on the same structures for 1099 steps of smaller fragments without spin. Its barriers differed from our DFT code's by a mean 0.004 eV (0.6% of their mean size), and by at most 0.03."], "outcome": "The top is a saddle that was converged on DFT's forces, with a negative curvature along its mode. DFT relaxations from its two sides gave the structures before and after it. Those could stop at 0.05 eV/Å, so either may be a shelf and no true minimum.", "top_above_the_reactants_eV": {"rev-vdW-DF2": 0.61, "r²SCAN+rVV10": 0.74, "optB88-vdW": 0.56, "RPBE": 0.61, "range": "0.18 eV, 29% of their mean size (0.18 eV without RPBE)"}, "reaction_energy_eV": {"rev-vdW-DF2": 0.39, "r²SCAN+rVV10": 0.52, "optB88-vdW": 0.36, "RPBE": 0.29, "range": "0.23 eV, 59% of their mean size (0.16 eV without RPBE)", "signs": "agree"}, "rates": {"about": "By transition-state theory, at kT/h over the highest in free energy of the top and the two sides, with no tunnelling, diffusion or count of equivalent paths. Where two fragments meet, a constant is per site, and is to be multiplied by both coverages. The adsorbate's atoms vibrate harmonically on a rigid slab, with imaginary modes and those under 50 cm⁻¹ raised to that, which understates the entropy of what is loosely bound.", "°C": [200, 300, 400], "forward": {"rev-vdW-DF2_zero_point_change_to_the_top_eV": -0.04, "rev-vdW-DF2_prefactor_over_the_top_at_300_°C_per_s": "2.8e+12", "log10_rate_constant_per_s": {"rev-vdW-DF2": [6.4, 7.5, 8.2], "r²SCAN+rVV10": [4.9, 6.3, 7.2], "optB88-vdW": [6.9, 7.9, 8.6], "RPBE": [6.3, 7.4, 8.2], "range": [2.0, 1.6, 1.4], "range_without_RPBE": [2.0, 1.6, 1.4]}}, "backward": {"rev-vdW-DF2_zero_point_change_to_the_top_eV": 0.0, "rev-vdW-DF2_prefactor_over_the_top_at_300_°C_per_s": "1.1e+12", "log10_rate_constant_per_s": {"rev-vdW-DF2": [9.7, 10.1, 10.4], "r²SCAN+rVV10": [9.7, 10.1, 10.4], "optB88-vdW": [10.0, 10.3, 10.6], "RPBE": [8.7, 9.3, 9.7], "range": [1.3, 1.0, 0.9], "range_without_RPBE": [0.3, 0.2, 0.2]}}}, "in_rev-vdW-DF2": {"apart": {"AlH(dmap)*": "Al to 4 Al and 1 Cu; O to 1 Al; H to 1 Al", "Al(dmap)*": "Al to 4 Al and 1 Cu; O to 1 Al", "H*": "H to 1 Al"}, "along_the_path": {"before": {"eV_against_the_top_on_the_structures_mesh": -0.45, "parting_Al1–H21_Å": 1.8, "bonded": "Al to 4 Al and 1 Cu; O to 1 Al; H to 1 Al"}, "top": {"eV_against_the_top_on_the_structures_mesh": 0.0, "parting_Al1–H21_Å": 3.08, "bonded": "Al to 4 Al and 1 Cu; O to 1 Al; H to 1 Al"}, "after": {"eV_against_the_top_on_the_structures_mesh": -0.07, "parting_Al1–H21_Å": 3.58, "bonded": "Al to 4 Al and 1 Cu; O to 1 Al; H to 1 Al"}}, "at_the_top": {"bonds_to_the_slab_Å": {"Al1–Cu(s)": [2.49], "Al1–Al(s)": [2.57, 2.79, 2.92, 2.96], "O8–Al(s)": [1.88], "H21–Al(s)": [1.64]}, "own_bonds_Å": {"C2–C6": 1.52, "Al1–O8": 1.88, "C6–O8": 1.43, "C6–C9": 1.53, "Al1–N12": 2.11, "C9–N12": 1.49, "N12–C13": 1.49, "N12–C17": 1.48}, "bader_charge_e": "not given, as its basins were doubtful", "work_function_eV": {"clean": 4.06, "with_it": 2.91}, "d_band_centre_of_the_bonded_atoms_when_clean_eV": -3.8, "largest_move_of_a_slab_atom_Å": 0.88, "wavenumbers_cm-1": "30 50 73 122 140 142 150 164 218 238 255 259 294 297 333 344 395 415 443 476 490 514 601 814 857 909 924 983 1003 1055 1069 1084 1114 1166 1174 1230 1262 1292 1318 1355 1360 1387 1411 1424 1426 1433 1437 1446 1449 1458 1612 2882 2915 2917 2923 2931 2979 3002 3007 3009 3009 3038 3040", "structure_Å": "Al1 0.00 0.00 1.52; C2 2.09 2.99 3.42; H3 2.17 3.32 4.46; H4 2.10 3.89 2.78; H5 2.97 2.38 3.16; C6 0.81 2.20 3.20; H7 -0.06 2.86 3.40; O8 0.71 1.71 1.86; C9 0.77 0.96 4.09; H10 1.74 0.44 4.00; H11 0.60 1.22 5.15; N12 -0.28 0.01 3.62; C13 -1.64 0.51 3.96; H14 -1.74 0.60 5.05; H15 -2.38 -0.20 3.57; H16 -1.81 1.49 3.49; C17 -0.07 -1.32 4.22; H18 0.92 -1.70 3.92; H19 -0.12 -1.25 5.32; H20 -0.84 -2.01 3.85; H21 -2.24 -2.01 2.21; Cu(s) -0.16 0.28 -0.95; Al(s) 0.74 2.46 0.14; Al(s) 2.00 -0.92 0.20; Al(s) -2.34 1.09 0.07; Al(s) -1.69 -2.05 0.67"}}, "doubts": ["Some of these results are doubtful; see the notes after them."], "notes_on_the_results": {"doubts": ["On a rigid slab the saddle has no imaginary mode, so its lowest one is left out of the rates.", "The top moves an atom of the slab by 0.88 Å, so it doesn't simply lie on the face as that was cut."]}, "run_times": ["a search for a fragment's poses with the learned potential PET-MAD (109 atoms): 315 s on 16 vCPUs (AMD EPYC).", "a search for a step's saddles with the learned potential PET-MAD (109 atoms): 1,665 s on 16 vCPUs (AMD EPYC).", "rev-vdW-DF2 search for a saddle and its ends in our DFT code, with the learned potential PET-MAD choosing the steps, 2 runs (109 atoms): 473 to 922 s each on 16 vCPUs (AMD EPYC).", "rev-vdW-DF2 relaxation of a slab in our DFT code (88 atoms): 45 s on 16 vCPUs (AMD EPYC).", "rev-vdW-DF2 single point on a slab in our DFT code, with a search for lower electronic states, 3 runs (88 to 109 atoms): 29 to 243 s each on 16 vCPUs (AMD EPYC).", "r²SCAN+rVV10 single point on a slab in our DFT code, with a search for lower electronic states, 2 runs (88 to 109 atoms): 112 to 119 s each on 16 vCPUs (AMD EPYC).", "optB88-vdW single point on a slab in our DFT code, with a search for lower electronic states, 2 runs (88 to 109 atoms): 32 to 42 s each on 16 vCPUs (AMD EPYC).", "RPBE single point on a slab in our DFT code, with a search for lower electronic states, 2 runs (88 to 109 atoms): 34 to 43 s each on 16 vCPUs (AMD EPYC).", "searches for saddles and their ends with a learned potential, and not DFT (109 atoms): 25 s on one shared H100.", "rev-vdW-DF2 force constants of an adsorbate by finite differences in our DFT code, 4 runs (109 atoms): 627 to 854 s each on 16 vCPUs (AMD EPYC)."]}